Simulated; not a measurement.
{"formula": "Na2Cu3Ge4O12", "space_group": "P-1", "property": "Bader charges", "method": {"name": "r²SCAN+U (U = 3 eV on Cu), with Bader's analysis of the density", "program": "our DFT code", "known_error": "In our tests on over 100 crystals, our DFT code's and VASP's mean charges of an element differed by 0.01 e in the median, and by about 0.3 e at most, in perchlorates, where our DFT code's match a calculation with all the electrons."}, "notes": ["Sites are numbered by element in the order of the structure's list, and are given only where an element's atoms differ by 0.05 e or more.", "A Bader charge is not an oxidation state: in a salt it's usually smaller, and in an alloy it also counts how the atoms share the space.", "Our own script averages the atoms' charges, and gives any maximum of the density on a bond between two like atoms of a non-metal or metalloid to those atoms.", "The remaining notes are on the crystal's structure and ground state.", "In our tests on ten oxides and oxychlorides of divalent Cu, the gap in r²SCAN with a U missed measured ones by 0.4 eV on average, and was from 1.0 too narrow to 0.4 too wide.", "r²SCAN+U can choose the wrong magnetic order, or give one to a crystal that really has none."], "caution": "The crystal's structure or ground state is in some doubt; see the notes after the results.", "values": {"mean_charges_e": {"Na": 0.88, "Cu": 1.25, "Ge": 2.48, "O": -1.28}, "charges_of_unlike_sites_e": {"O1": -1.35, "O2": -1.26, "O3": -1.23, "O4": -1.25, "O5": -1.3, "O6": -1.32}, "mean_basin_volumes_Å3": {"Na": 8.0, "Cu": 10.8, "Ge": 7.8, "O": 14.7}}, "structure": {"cell": {"a": 5.491, "b": 6.208, "c": 7.685, "alpha": 87.6, "beta": 77.63, "gamma": 87.16}, "sites": [["Na", "2i", 0.0912, 0.245, 0.5908], ["Cu", "1a", 0, 0, 0], ["Cu", "2i", 0.4908, 0.8428, 0.177], ["Ge", "2i", 0.2442, 0.3975, 0.182], ["Ge", "2i", 0.3066, 0.7794, 0.6276], ["O", "2i", 0.0633, 0.5948, 0.6806], ["O", "2i", 0.2342, 0.9932, 0.7744], ["O", "2i", 0.2705, 0.1674, 0.055], ["O", "2i", 0.2764, 0.6549, 0.09], ["O", "2i", 0.2967, 0.8834, 0.4169], ["O", "2i", 0.4168, 0.3659, 0.355]], "relaxed_in": "r²SCAN+U (U = 3 eV on Cu)", "starting_structure": "a measured one from the Crystallography Open Database"}, "ground_state": {"method": "r²SCAN+U", "program": "our DFT code", "energy_above_hull_meV_per_atom": 20, "magnetic_order": "ferrimagnetic", "kind_of_order_is_decided_in_this_method": false}, "notes_on_the_results": {"notes": ["The remaining notes are on the crystal's structure and ground state.", "The magnetic order is undecided, since the lowest states are too close to rank with confidence.", "The gap depends on the order: in r²SCAN+U and on the same k-points, another state, with opposed spins and no net moment, has a gap that is 0.14 eV wider."]}, "run_times": {"this_property": ["Our DFT code, r²SCAN+U single point with Bader charges (21 atoms, 160 k-points, spin-polarised): 51 s on 16 vCPUs (AMD EPYC)."]}}